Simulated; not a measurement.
{"formula": "Mn2P3O10", "space_group": "P-1", "property": "effective masses", "method": {"name": "r²SCAN+U without spin–orbit coupling or phonons, as the bare bands' conductivity masses, averaged over each edge's carriers at 300 K", "program": "The DFT code and BoltzTraP2 26.3.1"}, "notes": ["A carrier's mass is the harmonic mean over directions.", "The distance to the next band is the least at one k-point, among the states within 0.1 eV of the edge.", "A density-of-states mass is that of one band with both spins which would hold as many carriers.", "The moments are held in their order, which a real crystal may have lost at 300 K. Another order, even of nearly the same energy, can halve or double a heavy mass.", "These masses can depend strongly on the U, and with the same U two codes differed by a quarter in one of our tests. Real carriers in such a crystal may hop as small polarons, which are left out.", "Coordinates of k are in the reciprocal axes of the conventional cell.", "The remaining notes are on the crystal's structure and ground state.", "In our tests on oxides, the gap in r²SCAN with a U missed measured ones by 0.5 eV on average, and was about as often too wide as too narrow.", "r²SCAN+U can choose the wrong magnetic order, or give one to a crystal that really has none."], "caution": "Some of these results are doubtful; see the notes after them.", "structure": {"cell": {"a": 7.787, "b": 8.437, "c": 8.474, "alpha": 62.84, "beta": 70.95, "gamma": 72.26}, "sites": [["Mn", "2i", 0.0164, 0.2117, 0.2359], ["Mn", "2i", 0.4801, 0.741, 0.7995], ["P", "2i", 0.1887, 0.1017, 0.5668], ["P", "2i", 0.2262, 0.1051, 0.8895], ["P", "2i", 0.2949, 0.4064, 0.906], ["O", "2i", 0.0272, 0.181, 0.4743], ["O", "2i", 0.0733, 0.1194, 0.0496], ["O", "2i", 0.1268, 0.1743, 0.7272], ["O", "2i", 0.1332, 0.5369, 0.8329], ["O", "2i", 0.207, 0.8918, 0.6629], ["O", "2i", 0.2466, 0.3024, 0.1183], ["O", "2i", 0.3501, 0.2515, 0.8278], ["O", "2i", 0.3507, 0.9268, 0.9137], ["O", "2i", 0.3686, 0.1577, 0.4551], ["O", "2i", 0.4667, 0.4794, 0.8586]], "relaxed_in": "r²SCAN+U (U = 1.7 eV on Mn)", "starting_structure": "a calculated one from the Alexandria database"}, "values": {"electron_mass_mₑ": 7.6, "electron_masses_by_direction_mₑ": {"at 20° from [11−1]": 3.7, "at 9° from [111]": 13, "at 9° from [1−10]": 20}, "electron_density_of_states_mass_mₑ": 6.0, "effective_density_of_conduction_states_at_300_K_per_cm3": 3.7e+20, "conduction_bottom_at": "near k = (−0.38, 0.22, 0.06)", "distance_to_the_next_conduction_band_of_its_spin_eV": 0.06, "distance_to_the_conduction_bottom_of_the_other_spin_eV": 2.28, "hole_mass_mₑ": 7.0, "hole_masses_by_direction_mₑ": {"at 16° from [11−1]": 3.5, "at 23° from [1−11]": 9.6, "at 16° from [1−1−1]": 27}, "hole_density_of_states_mass_mₑ": 5.1, "effective_density_of_valence_states_at_300_K_per_cm3": 2.9e+20, "valence_top_at": "zone-boundary point k = (0, 0.5, 0.5)", "distance_to_the_next_valence_band_of_its_spin_eV": 0.09, "distance_to_the_valence_top_of_the_other_spin_eV": 1.18}, "ground_state": {"method": "r²SCAN+U", "program": "dft", "energy_above_hull_meV_per_atom": 43, "magnetic_order": "ferromagnetic"}, "notes_on_the_results": {"notes": ["The gap of these bands, 1.30 eV, is well under HSE06's, 2.52, but HSE06 can overstate the gaps of such compounds, so either may be the nearer.", "The remaining notes are on the crystal's structure and ground state.", "The crystal's relaxation began in space group C2/c with 30 atoms in the primitive cell, and didn't keep that symmetry."], "on_the_method": {"known_error": "We have no test on magnets or on bands as narrow as its electrons' and holes', whose masses depend strongly on the functional and the U, and whose real carriers often hop as small polarons."}}, "run_times": {"this_property": ["r²SCAN+U single point with band energies, 6 runs (30 atoms, 100 k-points, spin-polarised): from 39 s (bands at 20 k-points) to 2.3 min (bands at 320 k-points) on 16 vCPUs (AMD EPYC), summing to 8.6 min.", "BoltzTraP2, band interpolation and Boltzmann transport (30 atoms, 7 bands, 360 irreducible k-points): 6 s on 4 vCPUs (AMD EPYC).", "Together these used 2.3 vCPU-hours."]}}